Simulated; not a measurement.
{"formula": "TiCu2Zn2", "space_group": "Immm", "property": "plasma frequency and Fermi velocity", "method": {"name": "r²SCAN", "program": "The DFT code and BoltzTraP2 26.3.1", "known_error": "In our tests on 28 metals, its plasma frequencies missed the measured ones by 13% in the median and were mostly too high, most of all in the magnets Fe and FeSn, at 1.7 and 2.6 times the measured."}, "notes": ["BoltzTraP2 interpolated the bands from 1738 irreducible k-points. The sums over the Fermi surface are at 300 K, without spin–orbit coupling. The plasma frequency is Drude's, unscreened. All electrons are taken to have one mean free path λ, which isn't calculated. Correlations that make electrons heavier are left out.", "These are the figures of the magnetic order that is given, and can change much with that order."], "caution": "The crystal's structure or ground state is in some doubt; see the notes after the results.", "structure": {"cell": {"a": 2.74, "b": 4.232, "c": 11.659}, "sites": [["Ti", "2a", 0, 0, 0], ["Cu", "4j", 0.5, 0, 0.2117], ["Zn", "4i", 0, 0, 0.3941]], "relaxed_in": "r²SCAN", "starting_structure": "a calculated one from the Alexandria database"}, "values": {"plasma_frequency_eV": 3.97, "rms_fermi_velocity_1e5_m_per_s": 4.26, "resistivity_times_mean_free_path_1e-16_ohm_m2": 14.4, "lowest_plasma_frequency_eV": 2.81, "highest_plasma_frequency_eV": 5.02, "resistivity_times_mean_free_path_along_best_axis_1e-16_ohm_m2": 9.95, "resistivity_times_mean_free_path_along_worst_axis_1e-16_ohm_m2": 26.1}, "ground_state": {"method": "r²SCAN", "program": "dft", "energy_above_hull_meV_per_atom": 83, "magnetic_order": "antiferromagnetic", "kind_of_order_is_decided_in_this_method": false}, "notes_on_the_results": {"notes": ["The plasma frequency is 5.02 eV along a, 3.76 along b and 2.81 along c, with a root mean square of 3.97. On their own k-mesh, these sums have 0.45 states per eV and atom at the Fermi level.", "The resistivity times λ is 9.95 × 10⁻¹⁶ Ω m² along a, 14.2 along b and 26.1 along c, with a harmonic mean of 14.4.", "The remaining notes are on the crystal's structure and ground state.", "The magnetic order is undecided, since the lowest states are too close to rank with confidence. Only some starts reach its moments, and DFT often gives such a metal moments that the real one lacks, so this one's may not be real."]}, "run_times": {"this_property": ["r²SCAN single point with band energies, 10 runs (10 atoms, 648 k-points, spin-polarised): from 29 s (bands at 108 k-points) to 65 s (bands at 580 k-points) on 16 vCPUs (AMD EPYC), summing to 7.1 min.", "BoltzTraP2, band interpolation and Boltzmann transport, 4 runs (10 atoms, 16 bands): from 7 s (108 irreducible k-points) to 14 s (1,738 irreducible k-points) on 4 vCPUs (AMD EPYC), summing to 38 s.", "Together these used 1.9 vCPU-hours."]}}